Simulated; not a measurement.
{"formula": "BaPdO3", "space_group": "P6_3cm", "property": "spin–orbit splittings at the band edges", "method": {"name": "r²SCAN with spin–orbit coupling", "program": "dft", "known_error": "In our tests on 11 semiconductors with no atom heavier than tellurium, r²SCAN's split-off energies were typically 5% under the measured ones (in Carrier and Wei, arXiv:cond-mat/0403409), while its gaps are usually too narrow, and its spin splittings have had only one test against measurement (Sakano et al., arXiv:1205.3005)."}, "notes": ["The bands, and so the gap, were made self-consistent with spin–orbit coupling, with no atom moved.", "Coordinates of k are in the reciprocal axes of the conventional cell.", "The remaining notes are on the crystal's structure and ground state.", "In our tests on compounds of Rh, Ir, Pd, Pt or Au with oxygen or a halogen, the gap in r²SCAN was typically 30 to 50% narrower than HSE06's, which may itself be too wide."], "structure": {"cell": {"a": 9.858, "c": 5.367}, "sites": [["Ba", "6c", 0.3343, 0, 0], ["Pd", "2a", 0, 0, 0.1353], ["Pd", "4b", "1/3", "2/3", 0.3542], ["O", "6c", 0.1528, 0, 0.3833], ["O", "12d", 0.1809, 0.5138, 0.6063]], "relaxed_in": "r²SCAN", "starting_structure": "a guess, made by putting other elements into another crystal's structure, and relaxing or resizing it with learned potentials"}, "values": {"r²SCAN_gap_without_the_coupling_eV": 1.91, "r²SCAN_gap_with_the_coupling_eV": 1.9, "valence_top_at": "K", "conduction_bottom_at": "near k = (0.5, 0, 0.44)", "valence_spin_splitting_meV": 0, "conduction_spin_splitting_meV": 0}, "ground_state": {"method": "r²SCAN", "program": "dft", "energy_above_hull_meV_per_atom": 0, "magnetic_order": "none"}, "notes_on_the_results": {"notes": ["Without the coupling, neither edge is a threefold level that lies clear of the other bands, so no split-off energy is given.", "Spins at the valence edge: the band's two branches lie within 1 meV of each other. The edge is a valley away from the k-points at which time reversal makes them meet, so it has no linear coefficient.", "Spins at the conduction edge: the band's two branches lie within 1 meV of each other. The edge lies 0.073 Å⁻¹ from L, where time reversal makes them meet, and 22 meV lower than the band there. That is more than the splitting, so the edge has been moved by something else, and no linear coefficient describes it."]}, "run_times": {"this_property": ["r²SCAN+SOC single point with band energies (30 atoms, 45 k-points, with a search for the band edges over many further k-points): 1.8 min on 16 vCPUs (AMD EPYC)."]}}